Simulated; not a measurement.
{"series": "Capture at the (+3/+2) level of defects on a site of In in bixbyite In₂O₃", "what_changes": "the atom that is put in", "about": "These values are gathered from the members' own records, and the series may have further members that aren't given here. A pair of members is compared in the methods that have both. The methods disagree on it if two put it in opposite orders, each by more than any stated margin, and it's otherwise too close to tell if one is within that margin. Signs are counted likewise. A percentage is null where the mean size is within the margin. Agreement between methods doesn't show that they're right.", "quantities": [{"quantity": "the level above the valence band, in eV", "methods_and_checks": ["DFT, in supercells of 120 to 224 sites, with the screened hybrid HSE06, r²SCAN with 1/ε∞ of exact exchange (DD-r²SCAN), the middle-range hybrid HISS and plain r²SCAN. Each has its own band edges and its own curves, along the line between the two charges' minima. A small v is a vacancy. HSE06's levels passed their lab check, missing 55 measured ones, mostly in Si, Ge and GaN, by 0.13 eV on average (10% of the gap), while HISS's and r²SCAN's failed it. HSE06's differences within a host missed by 0.14 eV, nearly their own mean size, its only three in oxides were about 0.4 eV too shallow, and no gate oxide or silicon nitride was checked."], "members": [{"member": "Mo_In", "note": "It lies on site 2 of In's 2 kinds (6 O at a mean 2.19 Å in the crystal).", "HSE06": 1.61, "DD-r²SCAN": 1.92, "HISS": 1.81, "r²SCAN": 1.06}, {"member": "Tc_In", "note": "It lies on site 2 of In's 2 kinds (6 O at a mean 2.19 Å in the crystal).", "HSE06": 0.81, "DD-r²SCAN": 1.05, "HISS": 0.97, "r²SCAN": 0.27}, {"member": "Re_In", "note": "It lies on site 2 of In's 2 kinds (6 O at a mean 2.19 Å in the crystal).", "HSE06": 1.58, "DD-r²SCAN": 1.87, "HISS": 1.86, "r²SCAN": 0.97}, {"member": "Ir_In", "note": "It lies on site 1 of In's 2 kinds (6 O at a mean 2.18 Å in the crystal). Its own record has further notes. It's outside the gap in r²SCAN.", "HSE06": 0.32, "DD-r²SCAN": 0.7, "HISS": 0.5, "r²SCAN": -0.03}], "agreement": {"margin": 0.03, "all methods": {"on_each_member's_sign": {"agree": 3, "disagree": 0, "too_close_to_tell": 1}, "on_each_pair's_order": {"agree": 5, "disagree": 1}}, "DD-r²SCAN against HSE06": {"on_each_member's_sign": {"agree": 4, "disagree": 0}, "on_each_pair's_order": {"agree": 5, "disagree": 0, "too_close_to_tell": 1}, "mean_difference": 0.305, "mean_absolute_difference_as_percent_of_the_mean_size": 28.2, "mean_absolute_difference_in_changes_between_members_as_percent_of_their_mean_size": 9.5}, "HISS against HSE06": {"on_each_member's_sign": {"agree": 4, "disagree": 0}, "on_each_pair's_order": {"agree": 5, "disagree": 0, "too_close_to_tell": 1}, "mean_difference": 0.205, "mean_absolute_difference_as_percent_of_the_mean_size": 19.0, "mean_absolute_difference_in_changes_between_members_as_percent_of_their_mean_size": 8.2}, "r²SCAN against HSE06": {"on_each_member's_sign": {"agree": 3, "disagree": 0, "too_close_to_tell": 1}, "on_each_pair's_order": {"agree": 5, "disagree": 0, "too_close_to_tell": 1}, "mean_difference": -0.513, "mean_absolute_difference_as_percent_of_the_mean_size": 47.5, "mean_absolute_difference_in_changes_between_members_as_percent_of_their_mean_size": 17.0}}}, {"quantity": "the mean of the two charges' relaxation energies, in eV", "methods_and_checks": ["DFT, in supercells of 120 to 224 sites, with the screened hybrid HSE06, r²SCAN with 1/ε∞ of exact exchange (DD-r²SCAN), the middle-range hybrid HISS and plain r²SCAN. Each has its own band edges and its own curves, along the line between the two charges' minima. A small v is a vacancy. These missed their lab check: 20 in HSE06, mostly in GaN, were too large by 0.17 eV on average (53% of their mean), as an offset and not a factor, though changes within a host were good to 28%."], "members": [{"member": "Mo_In", "note": "It lies on site 2 of In's 2 kinds (6 O at a mean 2.19 Å in the crystal). r²SCAN's rests on an extended curve.", "HSE06": 0.89, "DD-r²SCAN": 0.94, "HISS": 1.02, "r²SCAN": 0.72}, {"member": "Tc_In", "note": "It lies on site 2 of In's 2 kinds (6 O at a mean 2.19 Å in the crystal).", "HSE06": 0.99, "DD-r²SCAN": 1.04, "HISS": 1.13, "r²SCAN": 0.82}, {"member": "Re_In", "note": "It lies on site 2 of In's 2 kinds (6 O at a mean 2.19 Å in the crystal). r²SCAN's rests on an extended curve.", "HSE06": 1.01, "DD-r²SCAN": 1.07, "HISS": 1.14, "r²SCAN": 0.86}, {"member": "Ir_In", "note": "It lies on site 1 of In's 2 kinds (6 O at a mean 2.18 Å in the crystal). Its own record has further notes.", "HSE06": 0.69, "DD-r²SCAN": 0.75, "HISS": 0.82, "r²SCAN": 0.53}], "agreement": {"margin": 0.03, "all methods": {"on_each_member's_sign": {"agree": 4, "disagree": 0}, "on_each_pair's_order": {"agree": 5, "disagree": 0, "too_close_to_tell": 1}}, "DD-r²SCAN against HSE06": {"on_each_member's_sign": {"agree": 4, "disagree": 0}, "on_each_pair's_order": {"agree": 5, "disagree": 0, "too_close_to_tell": 1}, "mean_difference": 0.055, "mean_absolute_difference_as_percent_of_the_mean_size": 6.1, "mean_absolute_difference_in_changes_between_members_as_percent_of_their_mean_size": 3.8}, "HISS against HSE06": {"on_each_member's_sign": {"agree": 4, "disagree": 0}, "on_each_pair's_order": {"agree": 5, "disagree": 0, "too_close_to_tell": 1}, "mean_difference": 0.132, "mean_absolute_difference_as_percent_of_the_mean_size": 14.8, "mean_absolute_difference_in_changes_between_members_as_percent_of_their_mean_size": 2.8}, "r²SCAN against HSE06": {"on_each_member's_sign": {"agree": 4, "disagree": 0}, "on_each_pair's_order": {"agree": 5, "disagree": 0, "too_close_to_tell": 1}, "mean_difference": -0.163, "mean_absolute_difference_as_percent_of_the_mean_size": 18.2, "mean_absolute_difference_in_changes_between_members_as_percent_of_their_mean_size": 6.6}}}, {"quantity": "the classical barrier to capturing an electron, in eV, where the level is in the gap and the curves give one under 2.5", "methods_and_checks": ["DFT, in supercells of 120 to 224 sites, with the screened hybrid HSE06, r²SCAN with 1/ε∞ of exact exchange (DD-r²SCAN), the middle-range hybrid HISS and plain r²SCAN. Each has its own band edges and its own curves, along the line between the two charges' minima. A small v is a vacancy. These missed their lab check: half of 16 in HSE06 were 0.12 to 2.3 eV where the measured activation energy is under 0.09, so a high one doesn't show that the real capture is slow."], "members": [{"member": "Mo_In", "note": "It lies on site 2 of In's 2 kinds (6 O at a mean 2.19 Å in the crystal). HSE06's, DD-r²SCAN's and r²SCAN's rest on an extended curve.", "HSE06": 0.0, "r²SCAN": 0.0}, {"member": "Tc_In", "note": "It lies on site 2 of In's 2 kinds (6 O at a mean 2.19 Å in the crystal). DD-r²SCAN's and r²SCAN's rest on an extended curve.", "r²SCAN": 0.07}, {"member": "Re_In", "note": "It lies on site 2 of In's 2 kinds (6 O at a mean 2.19 Å in the crystal). DD-r²SCAN's and r²SCAN's rest on an extended curve.", "HSE06": 0.0, "DD-r²SCAN": 0.07, "HISS": 0.06, "r²SCAN": 0.01}, {"member": "Ir_In", "note": "It lies on site 1 of In's 2 kinds (6 O at a mean 2.18 Å in the crystal). Its own record has further notes. HSE06's, DD-r²SCAN's and HISS's rest on an extended curve."}]}, {"quantity": "the classical barrier to capturing a hole, in eV, where the level is in the gap and the curves give one under 2.5", "methods_and_checks": ["DFT, in supercells of 120 to 224 sites, with the screened hybrid HSE06, r²SCAN with 1/ε∞ of exact exchange (DD-r²SCAN), the middle-range hybrid HISS and plain r²SCAN. Each has its own band edges and its own curves, along the line between the two charges' minima. A small v is a vacancy. These missed their lab check: half of 16 in HSE06 were 0.12 to 2.3 eV where the measured activation energy is under 0.09, so a high one doesn't show that the real capture is slow."], "members": [{"member": "Mo_In", "note": "It lies on site 2 of In's 2 kinds (6 O at a mean 2.19 Å in the crystal).", "r²SCAN": 0.04}, {"member": "Tc_In", "note": "It lies on site 2 of In's 2 kinds (6 O at a mean 2.19 Å in the crystal). DD-r²SCAN's rests on an extended curve.", "HSE06": 0.01, "DD-r²SCAN": 0.0, "HISS": 0.0, "r²SCAN": 0.09}, {"member": "Re_In", "note": "It lies on site 2 of In's 2 kinds (6 O at a mean 2.19 Å in the crystal). HSE06's, DD-r²SCAN's, HISS's and r²SCAN's rest on an extended curve.", "r²SCAN": 0.0}, {"member": "Ir_In", "note": "It lies on site 1 of In's 2 kinds (6 O at a mean 2.18 Å in the crystal). Its own record has further notes.", "HSE06": 0.05, "DD-r²SCAN": 0.0, "HISS": 0.03}]}]}